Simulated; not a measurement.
{"series": "Wet etching of SiH(OH)₂–NHSiH₃, with 3 further water molecules", "what_changes": "the etchant", "about": "These values are gathered from the members' own records, and the series may have further members that aren't given here. A pair of members is compared in the methods that have both. The methods disagree on it if two put it in opposite orders, each by more than any stated margin, and it's otherwise too close to tell if one is within that margin. Signs are counted likewise. A percentage is null where the mean size is within the margin. Agreement between methods doesn't show that they're right.", "quantities": [{"quantity": "the free-energy barrier at 25 °C, in kJ/mol, as the largest rise from the separate reactants, their complex or an intermediate", "methods_and_checks": ["Each cluster is a free molecule, whose name gives the bond that breaks after a dash, or as atoms 1 and 2 of its SMILES, and one step's rate isn't a film's etch rate. The functionals' values are def2-TZVPD single points by PySCF 2.15.1, in SMD water unless another continuum is named, on B3LYP-D4's structures, which a learned potential proposed, and with B3LYP-D4's vibrations. Any CCSD(T) is Psi4 1.11's DLPNO, with MP2's correction to the basis limit and ωB97M-V's solvation. The separate reactants are the cluster alone, and the etchant with its waters, each at 1 mol/L but for water, which is pure. Every method's barrier is along the path whose top is the lowest found by ωB97M-V, though it may start from a minimum beside that path, and every method's highest free energy is on that same path, which needn't be the lowest by the other methods. These calculations missed their check against measurements. ωB97M-V's barriers are 13 kJ/mol (17%) off on average for molecules in water, and order 49 of 53 clearly different pairs rightly, but its differences are about as far off as the measured ones are large. Against films' etch rates it's 27 kJ/mol (30%) off for Si, Ge and their compounds, and 44 (54%) too low for metals' oxides. It orders only 24 of 35 clear pairs of films rightly, and wrongly makes nitride faster than silica in dilute HF, and Ge slower than Si in H₂O₂.", {"for": ["OH⁻", "H₃O⁺ (hydrolysis)", "water, helped by H₃PO₄", "water, helped by NH₃", "OH⁻ with N(CH₃)₄⁺"], "about": "Water's own path also runs in such a bath, so a barrier above water's doesn't mean that this etchant slows the step."}, {"for": ["two HF", "HF with H₃O⁺", "F⁻ with NH₄⁺", "HF₂⁻ with NH₄⁺", "HF with HCl", "HF with H₃PO₄", "H₃PO₄ with H₃O⁺", "OH⁻ with N(CH₃)₄⁺"], "about": "The etchant's parts start together, and the cost of bringing them together from a dilute bath is left out."}], "members": [{"member": "water", "note": "Direct.", "ωB97M-V": 82.6, "PBE0-D3(BJ)": 79.3, "r²SCAN-D4": 70.7, "LC-ωPBE-D3(BJ)": 83.0, "CCSD(T)": 91.8, "ωB97M-V in C-PCM": 89.9}, {"member": "OH⁻", "note": "Associative.", "ωB97M-V": 48.0, "PBE0-D3(BJ)": 50.5, "r²SCAN-D4": 47.6, "LC-ωPBE-D3(BJ)": 45.6, "CCSD(T)": 52.8, "ωB97M-V in C-PCM": 47.5}, {"member": "H₃O⁺ (hydrolysis)", "note": "Associative. Its record lists a doubt.", "ωB97M-V": 38.1, "PBE0-D3(BJ)": 41.8, "r²SCAN-D4": 39.4, "LC-ωPBE-D3(BJ)": 43.1, "CCSD(T)": 40.6, "ωB97M-V in C-PCM": 30.9}, {"member": "HF", "note": "Associative.", "ωB97M-V": 47.4, "PBE0-D3(BJ)": 52.8, "r²SCAN-D4": 44.6, "LC-ωPBE-D3(BJ)": 50.1, "CCSD(T)": 55.9, "ωB97M-V in C-PCM": 53.8}, {"member": "F⁻", "note": "Associative.", "ωB97M-V": 64.1, "PBE0-D3(BJ)": 57.8, "r²SCAN-D4": 46.7, "LC-ωPBE-D3(BJ)": 67.2, "CCSD(T)": 68.3, "ωB97M-V in C-PCM": 58.5}, {"member": "HF₂⁻", "note": "Associative.", "ωB97M-V": 66.0, "PBE0-D3(BJ)": 59.7, "r²SCAN-D4": 46.1, "LC-ωPBE-D3(BJ)": 68.1, "CCSD(T)": 77.9, "ωB97M-V in C-PCM": 64.6}, {"member": "two HF", "note": "Associative. Its zero leaves out the coming together of HF and HF from a dilute bath, whose free energy is +4 kJ/mol by ωB97M-V at 1 mol/L, from three waters round each.", "ωB97M-V": 46.0, "PBE0-D3(BJ)": 47.2, "r²SCAN-D4": 42.2, "LC-ωPBE-D3(BJ)": 48.1, "CCSD(T)": 53.5, "ωB97M-V in C-PCM": 48.3}, {"member": "H₂F₃⁻", "note": "Associative.", "ωB97M-V": 46.7, "PBE0-D3(BJ)": 47.7, "r²SCAN-D4": 38.2, "LC-ωPBE-D3(BJ)": 50.4, "ωB97M-V in C-PCM": 53.3}, {"member": "HF with H₃O⁺", "note": "Associative. Its zero leaves out the coming together of HF and H₃O⁺ from a dilute bath, whose free energy is +21 kJ/mol by ωB97M-V at 1 mol/L, from three waters round each.", "ωB97M-V": 24.5, "PBE0-D3(BJ)": 28.5, "r²SCAN-D4": 26.8, "LC-ωPBE-D3(BJ)": 29.8, "CCSD(T)": 27.8, "ωB97M-V in C-PCM": 17.7}, {"member": "F⁻ with NH₄⁺", "note": "Associative. Its zero leaves out the coming together of F⁻ and NH₄⁺ from a dilute bath, whose free energy is −6 kJ/mol by ωB97M-V at 1 mol/L, from three waters round each.", "ωB97M-V": 69.7, "PBE0-D3(BJ)": 59.6, "r²SCAN-D4": 52.6, "LC-ωPBE-D3(BJ)": 71.5, "CCSD(T)": 76.4, "ωB97M-V in C-PCM": 57.4}, {"member": "HF₂⁻ with NH₄⁺", "note": "Associative. Its zero leaves out the coming together of HF₂⁻ and NH₄⁺ from a dilute bath, whose free energy is +11 kJ/mol by ωB97M-V at 1 mol/L, from three waters round each.", "ωB97M-V": 48.5, "PBE0-D3(BJ)": 44.0, "r²SCAN-D4": 38.9, "LC-ωPBE-D3(BJ)": 46.9, "ωB97M-V in C-PCM": 57.3}, {"member": "HF with HCl", "note": "Associative. Its zero leaves out the coming together of Cl⁻, H₃O⁺ and HF from a dilute bath, whose free energy is +45 kJ/mol by ωB97M-V at 1 mol/L, from three waters round each.", "ωB97M-V": 22.2, "PBE0-D3(BJ)": 26.7, "r²SCAN-D4": 24.5, "LC-ωPBE-D3(BJ)": 27.0, "CCSD(T)": 25.0, "ωB97M-V in C-PCM": 18.3}, {"member": "HF with H₃PO₄", "note": "Associative. Its zero leaves out the coming together of HF and H₃PO₄ from a dilute bath, whose free energy is +3 kJ/mol by ωB97M-V at 1 mol/L, from three waters round each.", "ωB97M-V": 39.3, "PBE0-D3(BJ)": 38.9, "r²SCAN-D4": 30.9, "LC-ωPBE-D3(BJ)": 38.4, "ωB97M-V in C-PCM": 47.3}, {"member": "H₃PO₄", "note": "Associative.", "ωB97M-V": 42.7, "PBE0-D3(BJ)": 38.0, "r²SCAN-D4": 30.4, "LC-ωPBE-D3(BJ)": 40.9, "ωB97M-V in C-PCM": 49.8}, {"member": "H₂PO₄⁻", "note": "Associative.", "ωB97M-V": 58.0, "PBE0-D3(BJ)": 58.0, "r²SCAN-D4": 56.4, "LC-ωPBE-D3(BJ)": 54.8, "ωB97M-V in C-PCM": 59.7}, {"member": "H₃PO₄ with H₃O⁺", "note": "Associative. Its zero leaves out the coming together of H₃PO₄ and H₃O⁺ from a dilute bath, whose free energy is +10 kJ/mol by ωB97M-V at 1 mol/L, from three waters round each.", "ωB97M-V": 26.3, "PBE0-D3(BJ)": 22.5, "r²SCAN-D4": 21.3, "LC-ωPBE-D3(BJ)": 25.7, "ωB97M-V in C-PCM": 32.3}, {"member": "water, helped by H₃PO₄", "note": "Associative.", "ωB97M-V": 46.2, "PBE0-D3(BJ)": 42.9, "r²SCAN-D4": 39.9, "LC-ωPBE-D3(BJ)": 45.2, "ωB97M-V in C-PCM": 46.1}, {"member": "water, helped by NH₃", "note": "Associative.", "ωB97M-V": 57.9, "PBE0-D3(BJ)": 50.2, "r²SCAN-D4": 42.9, "LC-ωPBE-D3(BJ)": 53.7, "ωB97M-V in C-PCM": 60.7}, {"member": "OH⁻ with N(CH₃)₄⁺", "note": "Associative. Its zero leaves out the coming together of C₄H₁₂N⁺ and OH⁻ from a dilute bath, whose free energy is +6 kJ/mol by ωB97M-V at 1 mol/L, from three waters round each.", "ωB97M-V": 61.2, "PBE0-D3(BJ)": 58.8, "r²SCAN-D4": 54.6, "LC-ωPBE-D3(BJ)": 60.1, "ωB97M-V in C-PCM": 63.8}, {"member": "HO₂⁻, keeping its O–O bond", "note": "Associative.", "ωB97M-V": 38.7, "PBE0-D3(BJ)": 39.9, "r²SCAN-D4": 34.9, "LC-ωPBE-D3(BJ)": 39.4, "CCSD(T)": 39.7, "ωB97M-V in C-PCM": 39.6}], "agreement": {"margin": 4.0, "all methods": {"on_each_member's_sign": {"agree": 20, "disagree": 0}, "on_each_pair's_order": {"agree": 117, "disagree": 15, "too_close_to_tell": 58}}, "PBE0-D3(BJ) against ωB97M-V": {"on_each_member's_sign": {"agree": 20, "disagree": 0}, "on_each_pair's_order": {"agree": 143, "disagree": 1, "too_close_to_tell": 46}, "mean_difference": -1.47, "mean_absolute_difference_as_percent_of_the_mean_size": 7.8, "mean_absolute_difference_in_changes_between_members_as_percent_of_their_mean_size": 29.1}, "r²SCAN-D4 against ωB97M-V": {"on_each_member's_sign": {"agree": 20, "disagree": 0}, "on_each_pair's_order": {"agree": 132, "disagree": 5, "too_close_to_tell": 53}, "mean_difference": -7.22, "mean_absolute_difference_as_percent_of_the_mean_size": 16.0, "mean_absolute_difference_in_changes_between_members_as_percent_of_their_mean_size": 44.1}, "LC-ωPBE-D3(BJ) against ωB97M-V": {"on_each_member's_sign": {"agree": 20, "disagree": 0}, "on_each_pair's_order": {"agree": 152, "disagree": 0, "too_close_to_tell": 38}, "mean_difference": 0.745, "mean_absolute_difference_as_percent_of_the_mean_size": 5.0, "mean_absolute_difference_in_changes_between_members_as_percent_of_their_mean_size": 18.6}, "ωB97M-V in C-PCM against ωB97M-V": {"on_each_member's_sign": {"agree": 20, "disagree": 0}, "on_each_pair's_order": {"agree": 140, "disagree": 1, "too_close_to_tell": 49}, "mean_difference": 1.13, "mean_absolute_difference_as_percent_of_the_mean_size": 10.1, "mean_absolute_difference_in_changes_between_members_as_percent_of_their_mean_size": 38.0}, "CCSD(T) against ωB97M-V": {"on_each_member's_sign": {"agree": 11, "disagree": 0}, "on_each_pair's_order": {"agree": 48, "disagree": 0, "too_close_to_tell": 7}, "mean_difference": 5.67, "mean_absolute_difference_as_percent_of_the_mean_size": 11.4, "mean_absolute_difference_in_changes_between_members_as_percent_of_their_mean_size": 17.6}}}, {"quantity": "the path's highest free energy above the separate reactants at 25 °C, in kJ/mol", "methods_and_checks": ["Each cluster is a free molecule, whose name gives the bond that breaks after a dash, or as atoms 1 and 2 of its SMILES, and one step's rate isn't a film's etch rate. The functionals' values are def2-TZVPD single points by PySCF 2.15.1, in SMD water unless another continuum is named, on B3LYP-D4's structures, which a learned potential proposed, and with B3LYP-D4's vibrations. Any CCSD(T) is Psi4 1.11's DLPNO, with MP2's correction to the basis limit and ωB97M-V's solvation. The separate reactants are the cluster alone, and the etchant with its waters, each at 1 mol/L but for water, which is pure. Every method's barrier is along the path whose top is the lowest found by ωB97M-V, though it may start from a minimum beside that path, and every method's highest free energy is on that same path, which needn't be the lowest by the other methods. These calculations missed their check against measurements. ωB97M-V's barriers are 13 kJ/mol (17%) off on average for molecules in water, and order 49 of 53 clearly different pairs rightly, but its differences are about as far off as the measured ones are large. Against films' etch rates it's 27 kJ/mol (30%) off for Si, Ge and their compounds, and 44 (54%) too low for metals' oxides. It orders only 24 of 35 clear pairs of films rightly, and wrongly makes nitride faster than silica in dilute HF, and Ge slower than Si in H₂O₂.", {"for": ["OH⁻", "H₃O⁺ (hydrolysis)", "water, helped by H₃PO₄", "water, helped by NH₃", "OH⁻ with N(CH₃)₄⁺"], "about": "Water's own path also runs in such a bath, so a barrier above water's doesn't mean that this etchant slows the step."}, {"for": ["two HF", "HF with H₃O⁺", "F⁻ with NH₄⁺", "HF₂⁻ with NH₄⁺", "HF with HCl", "HF with H₃PO₄", "H₃PO₄ with H₃O⁺", "OH⁻ with N(CH₃)₄⁺"], "about": "The etchant's parts start together, and the cost of bringing them together from a dilute bath is left out."}], "members": [{"member": "water", "ωB97M-V": 82.6, "PBE0-D3(BJ)": 79.3, "r²SCAN-D4": 70.7, "LC-ωPBE-D3(BJ)": 83.0, "CCSD(T)": 91.8, "ωB97M-V in C-PCM": 89.9}, {"member": "OH⁻", "ωB97M-V": 42.7, "PBE0-D3(BJ)": 42.0, "r²SCAN-D4": 35.1, "LC-ωPBE-D3(BJ)": 45.6, "CCSD(T)": 48.7, "ωB97M-V in C-PCM": 39.8}, {"member": "H₃O⁺ (hydrolysis)", "ωB97M-V": 38.1, "PBE0-D3(BJ)": 41.8, "r²SCAN-D4": 39.4, "LC-ωPBE-D3(BJ)": 43.1, "CCSD(T)": 40.6, "ωB97M-V in C-PCM": 30.9}, {"member": "HF", "ωB97M-V": 47.4, "PBE0-D3(BJ)": 52.8, "r²SCAN-D4": 44.6, "LC-ωPBE-D3(BJ)": 50.1, "CCSD(T)": 55.9, "ωB97M-V in C-PCM": 53.8}, {"member": "F⁻", "ωB97M-V": 64.1, "PBE0-D3(BJ)": 57.8, "r²SCAN-D4": 46.7, "LC-ωPBE-D3(BJ)": 67.2, "CCSD(T)": 68.3, "ωB97M-V in C-PCM": 58.5}, {"member": "HF₂⁻", "ωB97M-V": 66.0, "PBE0-D3(BJ)": 59.7, "r²SCAN-D4": 46.1, "LC-ωPBE-D3(BJ)": 68.1, "CCSD(T)": 77.9, "ωB97M-V in C-PCM": 64.6}, {"member": "two HF", "ωB97M-V": 46.0, "PBE0-D3(BJ)": 47.2, "r²SCAN-D4": 42.2, "LC-ωPBE-D3(BJ)": 48.1, "CCSD(T)": 53.5, "ωB97M-V in C-PCM": 48.3}, {"member": "H₂F₃⁻", "ωB97M-V": 46.7, "PBE0-D3(BJ)": 47.7, "r²SCAN-D4": 38.2, "LC-ωPBE-D3(BJ)": 50.4, "ωB97M-V in C-PCM": 53.3}, {"member": "HF with H₃O⁺", "ωB97M-V": 24.5, "PBE0-D3(BJ)": 28.5, "r²SCAN-D4": 26.8, "LC-ωPBE-D3(BJ)": 29.8, "CCSD(T)": 27.8, "ωB97M-V in C-PCM": 17.7}, {"member": "F⁻ with NH₄⁺", "ωB97M-V": 69.7, "PBE0-D3(BJ)": 59.6, "r²SCAN-D4": 52.6, "LC-ωPBE-D3(BJ)": 71.5, "CCSD(T)": 76.4, "ωB97M-V in C-PCM": 57.4}, {"member": "HF₂⁻ with NH₄⁺", "ωB97M-V": 48.5, "PBE0-D3(BJ)": 44.0, "r²SCAN-D4": 38.9, "LC-ωPBE-D3(BJ)": 46.9, "ωB97M-V in C-PCM": 57.3}, {"member": "HF with HCl", "ωB97M-V": 22.2, "PBE0-D3(BJ)": 26.7, "r²SCAN-D4": 24.5, "LC-ωPBE-D3(BJ)": 27.0, "CCSD(T)": 25.0, "ωB97M-V in C-PCM": 17.8}, {"member": "HF with H₃PO₄", "ωB97M-V": 39.3, "PBE0-D3(BJ)": 38.9, "r²SCAN-D4": 30.9, "LC-ωPBE-D3(BJ)": 38.4, "ωB97M-V in C-PCM": 47.3}, {"member": "H₃PO₄", "ωB97M-V": 42.7, "PBE0-D3(BJ)": 38.0, "r²SCAN-D4": 30.4, "LC-ωPBE-D3(BJ)": 40.9, "ωB97M-V in C-PCM": 49.8}, {"member": "H₂PO₄⁻", "ωB97M-V": 58.0, "PBE0-D3(BJ)": 55.8, "r²SCAN-D4": 53.5, "LC-ωPBE-D3(BJ)": 54.8, "ωB97M-V in C-PCM": 58.7}, {"member": "H₃PO₄ with H₃O⁺", "ωB97M-V": 26.3, "PBE0-D3(BJ)": 22.5, "r²SCAN-D4": 21.3, "LC-ωPBE-D3(BJ)": 25.7, "ωB97M-V in C-PCM": 32.3}, {"member": "water, helped by H₃PO₄", "ωB97M-V": 46.2, "PBE0-D3(BJ)": 42.9, "r²SCAN-D4": 39.9, "LC-ωPBE-D3(BJ)": 45.2, "ωB97M-V in C-PCM": 46.1}, {"member": "water, helped by NH₃", "ωB97M-V": 57.9, "PBE0-D3(BJ)": 50.2, "r²SCAN-D4": 42.9, "LC-ωPBE-D3(BJ)": 53.7, "ωB97M-V in C-PCM": 60.7}, {"member": "OH⁻ with N(CH₃)₄⁺", "ωB97M-V": 41.2, "PBE0-D3(BJ)": 36.7, "r²SCAN-D4": 31.4, "LC-ωPBE-D3(BJ)": 42.0, "ωB97M-V in C-PCM": 37.9}, {"member": "HO₂⁻, keeping its O–O bond", "ωB97M-V": 38.7, "PBE0-D3(BJ)": 36.1, "r²SCAN-D4": 28.9, "LC-ωPBE-D3(BJ)": 39.4, "CCSD(T)": 39.7, "ωB97M-V in C-PCM": 36.3}], "agreement": {"margin": 4.0, "all methods": {"on_each_member's_sign": {"agree": 20, "disagree": 0}, "on_each_pair's_order": {"agree": 119, "disagree": 12, "too_close_to_tell": 59}}, "PBE0-D3(BJ) against ωB97M-V": {"on_each_member's_sign": {"agree": 20, "disagree": 0}, "on_each_pair's_order": {"agree": 141, "disagree": 1, "too_close_to_tell": 48}, "mean_difference": -2.03, "mean_absolute_difference_as_percent_of_the_mean_size": 8.5, "mean_absolute_difference_in_changes_between_members_as_percent_of_their_mean_size": 28.6}, "r²SCAN-D4 against ωB97M-V": {"on_each_member's_sign": {"agree": 20, "disagree": 0}, "on_each_pair's_order": {"agree": 133, "disagree": 4, "too_close_to_tell": 53}, "mean_difference": -8.19, "mean_absolute_difference_as_percent_of_the_mean_size": 18.5, "mean_absolute_difference_in_changes_between_members_as_percent_of_their_mean_size": 42.5}, "LC-ωPBE-D3(BJ) against ωB97M-V": {"on_each_member's_sign": {"agree": 20, "disagree": 0}, "on_each_pair's_order": {"agree": 147, "disagree": 0, "too_close_to_tell": 43}, "mean_difference": 1.1, "mean_absolute_difference_as_percent_of_the_mean_size": 5.1, "mean_absolute_difference_in_changes_between_members_as_percent_of_their_mean_size": 18.2}, "ωB97M-V in C-PCM against ωB97M-V": {"on_each_member's_sign": {"agree": 20, "disagree": 0}, "on_each_pair's_order": {"agree": 140, "disagree": 0, "too_close_to_tell": 50}, "mean_difference": 0.48, "mean_absolute_difference_as_percent_of_the_mean_size": 10.8, "mean_absolute_difference_in_changes_between_members_as_percent_of_their_mean_size": 40.5}, "CCSD(T) against ωB97M-V": {"on_each_member's_sign": {"agree": 11, "disagree": 0}, "on_each_pair's_order": {"agree": 48, "disagree": 0, "too_close_to_tell": 7}, "mean_difference": 5.78, "mean_absolute_difference_as_percent_of_the_mean_size": 11.7, "mean_absolute_difference_in_changes_between_members_as_percent_of_their_mean_size": 17.6}}}, {"quantity": "the free energy of the whole reaction with the neutral reagent, between separate molecules with no explicit water at 25 °C, in kJ/mol", "methods_and_checks": ["Each cluster is a free molecule, whose name gives the bond that breaks after a dash, or as atoms 1 and 2 of its SMILES, and one step's rate isn't a film's etch rate. The functionals' values are def2-TZVPD single points by PySCF 2.15.1, in SMD water unless another continuum is named, on B3LYP-D4's structures, which a learned potential proposed, and with B3LYP-D4's vibrations. Any CCSD(T) is Psi4 1.11's DLPNO, with MP2's correction to the basis limit and ωB97M-V's solvation. The separate reactants are the cluster alone, and the etchant with its waters, each at 1 mol/L but for water, which is pure.", "Against eight measured equilibria, ωB97M-V's net reactions are 28 kJ/mol (109%) too favourable for the four in which HF replaces a borate's OH, and 6 (47%) off on average for the rest.", {"for": ["HF"], "about": "Against the NBS tables (Wagman et al., J. Phys. Chem. Ref. Data 11, Suppl. 2, 1982), ωB97M-V in SMD hydrates a lone HF 14 kJ/mol (43%) too weakly, and a water 4 kJ/mol (16%) too strongly, which by itself makes the side with HF too high."}], "members": [{"member": "water", "ωB97M-V": -37.7, "PBE0-D3(BJ)": -35.0, "r²SCAN-D4": -39.5, "LC-ωPBE-D3(BJ)": -34.2, "CCSD(T)": -36.0, "ωB97M-V in C-PCM": -41.7}, {"member": "HF", "ωB97M-V": -73.5, "PBE0-D3(BJ)": -69.2, "r²SCAN-D4": -76.9, "LC-ωPBE-D3(BJ)": -69.1, "CCSD(T)": -72.3, "ωB97M-V in C-PCM": -74.9}, {"member": "H₃PO₄", "ωB97M-V": -30.3, "PBE0-D3(BJ)": -27.8, "r²SCAN-D4": -31.1, "LC-ωPBE-D3(BJ)": -28.3, "CCSD(T)": -30.7, "ωB97M-V in C-PCM": -35.9}], "agreement": {"margin": 4.0, "all methods": {"on_each_member's_sign": {"agree": 3, "disagree": 0}, "on_each_pair's_order": {"agree": 3, "disagree": 0}}, "PBE0-D3(BJ) against ωB97M-V": {"on_each_member's_sign": {"agree": 3, "disagree": 0}, "on_each_pair's_order": {"agree": 3, "disagree": 0}, "mean_difference": 3.17, "mean_absolute_difference_as_percent_of_the_mean_size": 6.7, "mean_absolute_difference_in_changes_between_members_as_percent_of_their_mean_size": 4.2}, "r²SCAN-D4 against ωB97M-V": {"on_each_member's_sign": {"agree": 3, "disagree": 0}, "on_each_pair's_order": {"agree": 3, "disagree": 0}, "mean_difference": -2.0, "mean_absolute_difference_as_percent_of_the_mean_size": 4.2, "mean_absolute_difference_in_changes_between_members_as_percent_of_their_mean_size": 6.0}, "LC-ωPBE-D3(BJ) against ωB97M-V": {"on_each_member's_sign": {"agree": 3, "disagree": 0}, "on_each_pair's_order": {"agree": 3, "disagree": 0}, "mean_difference": 3.3, "mean_absolute_difference_as_percent_of_the_mean_size": 7.0, "mean_absolute_difference_in_changes_between_members_as_percent_of_their_mean_size": 5.6}, "CCSD(T) against ωB97M-V": {"on_each_member's_sign": {"agree": 3, "disagree": 0}, "on_each_pair's_order": {"agree": 3, "disagree": 0}, "mean_difference": 0.833, "mean_absolute_difference_as_percent_of_the_mean_size": 2.3, "mean_absolute_difference_in_changes_between_members_as_percent_of_their_mean_size": 4.9}, "ωB97M-V in C-PCM against ωB97M-V": {"on_each_member's_sign": {"agree": 3, "disagree": 0}, "on_each_pair's_order": {"agree": 3, "disagree": 0}, "mean_difference": -3.67, "mean_absolute_difference_as_percent_of_the_mean_size": 7.8, "mean_absolute_difference_in_changes_between_members_as_percent_of_their_mean_size": 9.7}}}]}